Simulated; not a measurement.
{"material": "PtSb on c-BN(110)", "family": "contacts to nitride semiconductors", "design": {"semiconductor": "c-BN", "face": "(110)", "contact": "PtSb"}, "name": "PtSb on c-BN(110)", "semiconductor": "c-BN", "semiconductor_face": "(110)", "contact": "PtSb", "contact_structure": "relaxed from COD 1538731", "contact_space_group": "P6_3/mmc", "spin": "none, so any magnetic order is left out", "terminating_element": null, "segregated_element": null, "method": "Periodic cells of alternating semiconductor and contact, each with two interfaces and its own orientation of the contact, which takes the strain. The learned potential PET-MAD chose each cell's endings and arrangement. Our DFT code then relaxed all but the semiconductor's middle in r²SCAN (PAW, 480 eV). A barrier joins r²SCAN's Fermi level to the bulk's HSE06 band edges through the electrostatic potential in that middle, with spin–orbit coupling in the valence edge. It and the interface energy are means of the cell's two interfaces. The interface energy is against the bulk semiconductor and the strained contact, whose strain energy is the learned potential's, at the chemical potentials given, which are in the middle of any range that is left free, and against the pure element for any added atoms. That with no reservoir has each cell at the potentials that favour it least, of those that the two crystals allow. A relaxation has settled once its forces are under 0.12 eV/Å and the next step promises under 0.03 eV, or once they are under 0.35 eV/Å and two steps have gained under 0.03 eV.", "check_against_measurements": {"summary": "This method failed its comparison with measurements on such contacts. Against published electron barriers of 13 contacts on GaN and AlN, it was 1.16 eV off (root mean square), though studies of n-type and p-type layers differ by more than that among themselves. Within one study, the difference between two contacts was 1.00 eV off, which is worse than the 0.42 eV of predicting none. AlGaN₂, BN, most compounds and interface energies are unchecked. That comparison came before the search was made to favour stoichiometric faces, and a rerun of most of its cases was still worse than predicting none. The calculated gaps of GaN and AlN are 3.15 and 5.61 eV, against a measured 3.43 (Liu et al., MRS Proceedings) and 6.02 (Physical Review B 82, 075208, 2010). So these values are this method's, and aren't known to be a real contact's.", "properties": {}}, "notes": ["with one cell, the barrier is that of the arrangement found, and another search could give a different one", "every interface is clean and at 0 K; the search lets the outer 3 to 4 Å of each crystal mix, which for a reactive metal can take up most or all of the contact, as that may be only 11 Å thick", "the search is short and can miss the lowest arrangement, and the barriers have no image lowering or band bending", "the k-mesh is shifted to leave out the zone's centre, so states at a band's very edge aren't sampled; a negative barrier means that the Fermi level lies in the band, and its size is rough", "VASP supplied the band edges' small steps from the k-mesh to the true extrema, and the spin–orbit shift", "in choosing the cells, any more or less N than a stoichiometric face has was priced at whichever end of the semiconductor's range of chemical potentials favours it least"], "electron_barrier_eV": 2.72, "hole_barrier_eV": 3.06, "hse06_band_gap_eV": 5.78, "interface_energy_J_per_m2": 3.46, "interface_energy_with_no_reservoir_J_per_m2": 3.52, "values_are": "means over the cells", "cells_without_a_result": 0, "barrier_standard_error_eV": 0.27, "barrier_standard_error_is": "from the 0.27 eV by which such a contact's cells usually scatter", "chemical_potentials_against_the_elements_eV": {"B": -1.32, "N": -1.32, "Pt": -0.43, "Sb": -0.43}, "cells": [{"contact_face": "(10-11)", "contact_strains_percent": [5.9, -5.3], "area_angstrom2": 55.4, "formula": "B96N96Pt19Sb20", "electron_barrier_eV": 2.72, "hole_barrier_eV": 3.06, "interface_energy_J_per_m2": 3.46, "rough_electron_barriers_at_the_semiconductors_upper_and_lower_faces_from_the_field_in_its_middle_eV": [2.79, 2.65], "k_mesh": [6, 2, 1], "largest_force_eV_per_angstrom": 0.258, "relaxation_settled": true, "thickest_mixed_layer_angstrom": 0.0, "contact_atoms": 39, "contact_atoms_over_3.6_angstrom_from_the_semiconductors": 28, "structure_from_the_learned_potential": {"lattice_angstrom": [[2.555, 3.613, 0.0], [-10.22, 7.227, 0.0], [-0.667, 2.698, 37.474]], "species": ["Sb", "Sb", "Pt", "Pt", "Pt", "Pt", "Pt", "Pt", "Sb", "Sb", "Sb", "Sb", "Pt", "B", "N", "N", "N", "N", "N", "N", "B", "B", "B", "B", "B", "B", "N", "B", "B", "N", "N", "N", "B", "B", "N", "N", "B", "N", "N", "B", "N", "N", "N", "B", "N", "B", "B", "B", "B", "B", "B", "N", "N", "B", "B", "N", "N", "N", "B", "N", "B", "B", "B", "N", "B", "N", "N", "B", "B", "N", "N", "N", "B", "N", "N", "N", "N", "N", "N", "B", "B", "B", "B", "B", "B", "N", "N", "N", "N", "N", "N", "B", "B", "B", "B", "B", "B", "N", "N", "N", "N", "N", "N", "B", "B", "B", "B", "B", "B", "N", "N", "N", "N", "N", "N", "B", "B", "B", "B", "B", "B", "N", "N", "N", "N", "N", "N", "B", "B", "B", "B", "B", "B", "N", "N", "N", "N", "N", "N", "B", "B", "B", "B", "B", "B", "N", "N", "N", "N", "N", "B", "B", "B", "B", "N", "B", "B", "N", "N", "N", "N", "B", "B", "N", "B", "B", "B", "B", "N", "B", "B", "B", "B", "B", "B", "N", "N", "N", "N", "N", "N", "N", "N", "B", "B", "N", "B", "N", "B", "N", "B", "N", "B", "B", "B", "B", "B", "B", "B", "N", "N", "N", "N", "N", "N", "Sb", "Sb", "Sb", "Sb", "Pt", "Pt", "Pt", "Pt", "Sb", "Sb", "Pt", "Pt", "Sb", "Pt", "Pt", "Sb", "Sb", "Sb", "Pt", "Pt", "Sb", "Sb", "Pt", "Pt", "Sb", "Sb"], "cartesian_positions_angstrom": [[0.492, 2.216, -15.637], [-5.804, 4.182, -15.525], [0.39, 5.025, -15.819], [-5.865, 6.908, -15.658], [-3.847, 2.854, -14.233], [-7.839, 8.097, -14.21], [0.416, 2.244, -12.923], [-5.84, 4.159, -12.808], [-5.824, 6.85, -12.851], [0.438, 4.963, -12.86], [-7.116, 10.287, -12.604], [-3.049, 5.003, -12.614], [-1.225, 3.878, -11.137], [-1.3, 5.453, -9.59], [-2.566, 6.253, -9.574], [-7.671, 6.242, -9.57], [-5.12, 6.239, -9.579], [-2.525, 2.648, -9.57], [-7.67, 9.856, -9.561], [-0.024, 2.64, -9.547], [-3.836, 5.591, -9.361], [-6.39, 5.577, -9.35], [-6.383, 9.196, -9.339], [1.282, 1.981, -9.341], [-1.286, 1.951, -9.294], [-5.098, 3.58, -8.354], [-3.828, 4.476, -8.337], [-7.668, 7.21, -8.327], [-5.113, 7.206, -8.338], [-3.833, 8.084, -8.333], [-6.394, 8.092, -8.326], [-8.954, 8.097, -8.33], [-0.003, -0.022, -8.305], [-2.552, 3.601, -8.313], [1.275, 4.47, -8.305], [-1.279, 4.494, -8.299], [-0.02, 3.617, -8.261], [-2.559, 6.305, -7.026], [-7.668, 6.314, -7.018], [-1.283, 5.412, -7.01], [-5.115, 6.315, -7.024], [-2.558, 2.698, -7.016], [-7.668, 9.927, -7.006], [-3.837, 5.41, -7.0], [-0.004, 2.693, -6.997], [-6.386, 5.407, -7.002], [-6.388, 9.026, -6.985], [1.278, 1.8, -6.98], [-1.286, 1.806, -6.968], [-5.11, 3.6, -5.749], [-5.107, 7.218, -5.742], [-3.834, 4.503, -5.747], [-6.388, 4.507, -5.746], [-2.558, 3.607, -5.737], [-7.663, 7.218, -5.735], [-8.941, 8.12, -5.736], [-1.279, 4.505, -5.74], [-6.388, 8.116, -5.741], [0.004, -0.005, -5.726], [-1.277, 0.894, -5.733], [-0.003, 3.612, -5.722], [-6.386, 5.418, -4.462], [-3.834, 5.417, -4.466], [-2.556, 6.315, -4.471], [-1.278, 5.416, -4.464], [-5.111, 6.32, -4.47], [-2.558, 2.706, -4.466], [-6.385, 9.029, -4.46], [1.281, 1.807, -4.455], [-7.667, 6.318, -4.469], [-7.662, 9.931, -4.465], [-0.001, 2.702, -4.465], [-1.282, 1.808, -4.454], [-6.387, 8.13, -3.194], [-3.832, 4.517, -3.194], [-6.387, 4.517, -3.194], [-1.278, 4.517, -3.194], [-8.942, 8.13, -3.194], [-1.278, 0.903, -3.194], [-7.665, 7.227, -3.194], [-5.11, 3.613, -3.194], [-5.11, 7.227, -3.194], [-2.555, 3.613, -3.194], [-10.22, 7.227, -3.194], [0.0, 3.613, -3.194], [-7.665, 6.323, -1.916], [-2.555, 6.323, -1.916], [-5.11, 6.323, -1.916], [-2.555, 2.71, -1.916], [-7.665, 9.936, -1.916], [0.0, 2.71, -1.916], [-6.387, 9.033, -1.916], [-3.832, 5.42, -1.916], [-6.387, 5.42, -1.916], [-1.278, 5.42, -1.916], [1.278, 1.807, -1.916], [-1.278, 1.807, -1.916], [-6.387, 8.13, -0.639], [-3.832, 4.517, -0.639], [-6.387, 4.517, -0.639], [-1.278, 4.517, -0.639], [-8.942, 8.13, -0.639], [-1.278, 0.903, -0.639], [-7.665, 7.227, -0.639], [-5.11, 3.613, -0.639], [-5.11, 7.227, -0.639], [-2.555, 3.613, -0.639], [0.0, 0.0, -0.639], [0.0, 3.613, -0.639], [-7.665, 6.323, 0.639], [-2.555, 6.323, 0.639], [-5.11, 6.323, 0.639], [-2.555, 2.71, 0.639], [-7.665, 9.936, 0.639], [0.0, 2.71, 0.639], [-6.387, 9.033, 0.639], [-3.832, 5.42, 0.639], [-6.387, 5.42, 0.639], [-1.278, 5.42, 0.639], [-8.942, 9.033, 0.639], [-1.278, 1.807, 0.639], [-6.387, 8.13, 1.916], [-3.832, 4.517, 1.916], [-6.387, 4.517, 1.916], [-1.278, 4.517, 1.916], [-8.942, 8.13, 1.916], [-1.278, 0.903, 1.916], [-7.665, 7.227, 1.916], [-5.11, 3.613, 1.916], [-5.11, 7.227, 1.916], [-2.555, 3.613, 1.916], [-10.22, 7.227, 1.916], [0.0, 3.613, 1.916], [-7.665, 6.323, 3.194], [-2.555, 6.323, 3.194], [-5.11, 6.323, 3.194], [-2.555, 2.71, 3.194], [-7.665, 9.936, 3.194], [0.0, 2.71, 3.194], [-6.387, 9.033, 3.194], [-3.832, 5.42, 3.194], [-6.387, 5.42, 3.194], [-1.278, 5.42, 3.194], [1.278, 1.807, 3.194], [-1.278, 1.807, 3.194], [-1.279, 0.897, 4.465], [-3.83, 4.514, 4.469], [-6.388, 8.125, 4.466], [-6.389, 4.513, 4.466], [-8.945, 8.128, 4.467], [-7.667, 7.227, 4.461], [0.001, 0.0, 4.46], [-0.001, 3.611, 4.462], [-5.109, 3.613, 4.464], [-1.277, 4.514, 4.468], [-5.109, 7.223, 4.463], [-2.552, 3.611, 4.463], [-7.664, 9.932, 5.741], [-7.668, 6.321, 5.746], [-0.002, 2.704, 5.747], [-2.556, 6.317, 5.746], [-6.388, 9.03, 5.732], [-1.274, 1.797, 5.736], [-5.108, 6.317, 5.748], [-3.831, 5.413, 5.742], [1.279, 1.802, 5.738], [-1.28, 5.412, 5.74], [-6.388, 5.418, 5.735], [-2.555, 2.698, 5.746], [0.003, 3.612, 6.995], [-7.665, 7.23, 6.99], [-0.006, -0.002, 6.994], [-5.109, 7.222, 6.995], [-5.112, 3.603, 7.0], [-2.561, 3.608, 6.996], [-8.947, 8.122, 7.018], [-6.385, 8.124, 7.012], [-1.28, 0.899, 7.017], [-6.386, 4.508, 7.017], [-3.839, 4.506, 7.024], [-1.282, 4.501, 7.019], [-7.671, 9.91, 8.326], [-7.667, 6.289, 8.323], [-6.395, 9.028, 8.32], [-3.832, 5.412, 8.333], [-5.113, 6.29, 8.335], [-8.944, 9.024, 8.327], [-0.003, 2.672, 8.327], [-1.282, 5.414, 8.324], [-2.557, 6.294, 8.334], [-6.389, 5.412, 8.323], [-2.559, 2.677, 8.327], [-1.281, 1.794, 8.334], [-0.003, 3.786, 9.338], [-7.672, 7.398, 9.336], [-5.114, 7.404, 9.346], [-2.565, 3.785, 9.347], [-0.008, 0.145, 9.398], [-5.114, 3.783, 9.362], [-1.284, 4.441, 9.566], [-3.837, 4.451, 9.578], [1.269, 4.446, 9.57], [-6.396, 8.057, 9.565], [-3.839, 8.068, 9.567], [-8.944, 8.062, 9.566], [-2.044, 6.019, 12.344], [-7.684, 9.643, 12.069], [-5.881, 5.718, 12.525], [0.48, 4.26, 12.999], [-1.998, 3.285, 12.829], [-8.35, 7.429, 13.444], [-3.95, 4.707, 14.046], [-5.648, 8.244, 12.96], [0.749, 1.502, 15.482], [-3.064, 6.922, 15.72], [0.713, 4.238, 15.65], [-5.685, 6.101, 15.635], [-2.0, 3.458, 15.544], [-7.486, 7.714, 17.012], [-1.19, 5.602, 17.185], [-5.729, 9.086, 15.464], [0.829, 4.282, 18.426], [-5.616, 6.223, 18.388], [0.975, 1.568, 18.762], [-2.995, 7.017, 18.617], [-6.659, 9.709, 18.865], [-2.908, 4.189, 18.874], [-4.723, 8.422, 20.155], [-1.01, 2.745, 20.159], [0.951, 1.507, 21.578], [-2.894, 6.972, 21.498]]}, "structure_relaxed_in_r2scan": {"lattice_angstrom": [[2.555, 3.613, 0.0], [-10.22, 7.227, 0.0], [-0.663, 2.736, 37.66]], "species": ["Sb", "Sb", "Pt", "Pt", "Pt", "Pt", "Pt", "Pt", "Sb", "Sb", "Sb", "Sb", "Pt", "B", "N", "N", "N", "N", "N", "N", "B", "B", "B", "B", "B", "B", "N", "B", "B", "N", "N", "N", "B", "B", "N", "N", "B", "N", "N", "B", "N", "N", "N", "B", "N", "B", "B", "B", "B", "B", "B", "N", "N", "B", "B", "N", "N", "N", "B", "N", "B", "B", "B", "N", "B", "N", "N", "B", "B", "N", "N", "N", "B", "N", "N", "N", "N", "N", "N", "B", "B", "B", "B", "B", "B", "N", "N", "N", "N", "N", "N", "B", "B", "B", "B", "B", "B", "N", "N", "N", "N", "N", "N", "B", "B", "B", "B", "B", "B", "N", "N", "N", "N", "N", "N", "B", "B", "B", "B", "B", "B", "N", "N", "N", "N", "N", "N", "B", "B", "B", "B", "B", "B", "N", "N", "N", "N", "N", "N", "B", "B", "B", "B", "B", "B", "N", "N", "N", "N", "N", "B", "B", "B", "B", "N", "B", "B", "N", "N", "N", "N", "B", "B", "N", "B", "B", "B", "B", "N", "B", "B", "B", "B", "B", "B", "N", "N", "N", "N", "N", "N", "N", "N", "B", "B", "N", "B", "N", "B", "N", "B", "N", "B", "B", "B", "B", "B", "B", "B", "N", "N", "N", "N", "N", "N", "Sb", "Sb", "Sb", "Sb", "Pt", "Pt", "Pt", "Pt", "Sb", "Sb", "Pt", "Pt", "Sb", "Pt", "Pt", "Sb", "Sb", "Sb", "Pt", "Pt", "Sb", "Sb", "Pt", "Pt", "Sb", "Sb"], "cartesian_positions_angstrom": [[0.398, 2.27, -15.78], [-5.868, 4.224, -15.686], [0.326, 5.057, -15.902], [-5.943, 6.913, -15.738], [-3.891, 2.969, -14.36], [-7.968, 8.098, -14.353], [0.326, 2.336, -13.094], [-6.024, 4.143, -13.031], [-5.985, 6.841, -12.924], [0.344, 5.049, -12.952], [-7.255, 10.343, -12.733], [-3.173, 5.062, -12.719], [-1.311, 3.954, -11.246], [-1.296, 5.466, -9.636], [-2.562, 6.291, -9.582], [-7.667, 6.27, -9.562], [-5.117, 6.273, -9.558], [-2.509, 2.672, -9.602], [-7.666, 9.883, -9.555], [-0.002, 2.658, -9.558], [-3.823, 5.619, -9.372], [-6.384, 5.598, -9.353], [-6.381, 9.217, -9.344], [1.286, 1.992, -9.348], [-1.274, 1.972, -9.335], [-5.092, 3.608, -8.373], [-3.82, 4.499, -8.346], [-7.664, 7.236, -8.341], [-5.104, 7.239, -8.347], [-3.826, 8.114, -8.327], [-6.388, 8.116, -8.323], [-8.946, 8.12, -8.322], [-0.001, 0.014, -8.332], [-2.54, 3.627, -8.348], [1.275, 4.5, -8.315], [-1.267, 4.514, -8.313], [-0.016, 3.637, -8.308], [-2.549, 6.323, -7.028], [-7.667, 6.324, -7.017], [-1.273, 5.427, -7.038], [-5.108, 6.322, -7.024], [-2.548, 2.718, -7.029], [-7.666, 9.943, -7.015], [-3.824, 5.424, -7.019], [0.004, 2.719, -7.006], [-6.383, 5.421, -7.008], [-6.388, 9.038, -6.998], [1.277, 1.818, -6.992], [-1.279, 1.826, -6.995], [-5.104, 3.609, -5.759], [-5.107, 7.218, -5.75], [-3.828, 4.515, -5.754], [-6.388, 4.511, -5.748], [-2.551, 3.615, -5.75], [-7.665, 7.225, -5.747], [-8.944, 8.131, -5.74], [-1.275, 4.52, -5.751], [-6.386, 8.126, -5.744], [-0.001, 0.001, -5.74], [-1.273, 0.91, -5.745], [-0.001, 3.625, -5.735], [-6.386, 5.418, -4.47], [-3.829, 5.419, -4.472], [-2.554, 6.326, -4.473], [-1.28, 5.421, -4.472], [-5.109, 6.321, -4.469], [-2.556, 2.709, -4.47], [-6.385, 9.033, -4.466], [1.278, 1.812, -4.462], [-7.664, 6.324, -4.47], [-7.662, 9.937, -4.467], [-0.0, 2.711, -4.467], [-1.279, 1.811, -4.463], [-6.387, 8.13, -3.194], [-3.832, 4.517, -3.194], [-6.387, 4.517, -3.194], [-1.278, 4.517, -3.194], [-8.942, 8.13, -3.194], [-1.278, 0.903, -3.194], [-7.665, 7.227, -3.194], [-5.11, 3.613, -3.194], [-5.11, 7.227, -3.194], [-2.555, 3.613, -3.194], [-10.22, 7.227, -3.194], [0.0, 3.613, -3.194], [-7.665, 6.323, -1.916], [-2.555, 6.323, -1.916], [-5.11, 6.323, -1.916], [-2.555, 2.71, -1.916], [-7.665, 9.936, -1.916], [0.0, 2.71, -1.916], [-6.387, 9.033, -1.916], [-3.832, 5.42, -1.916], [-6.387, 5.42, -1.916], [-1.278, 5.42, -1.916], [1.278, 1.807, -1.916], [-1.278, 1.807, -1.916], [-6.387, 8.13, -0.639], [-3.832, 4.517, -0.639], [-6.387, 4.517, -0.639], [-1.278, 4.517, -0.639], [-8.942, 8.13, -0.639], [-1.278, 0.903, -0.639], [-7.665, 7.227, -0.639], [-5.11, 3.613, -0.639], [-5.11, 7.227, -0.639], [-2.555, 3.613, -0.639], [0.0, 0.0, -0.639], [0.0, 3.613, -0.639], [-7.665, 6.323, 0.639], [-2.555, 6.323, 0.639], [-5.11, 6.323, 0.639], [-2.555, 2.71, 0.639], [-7.665, 9.936, 0.639], [0.0, 2.71, 0.639], [-6.387, 9.033, 0.639], [-3.832, 5.42, 0.639], [-6.387, 5.42, 0.639], [-1.278, 5.42, 0.639], [-8.942, 9.033, 0.639], [-1.278, 1.807, 0.639], [-6.387, 8.13, 1.916], [-3.832, 4.517, 1.916], [-6.387, 4.517, 1.916], [-1.278, 4.517, 1.916], [-8.942, 8.13, 1.916], [-1.278, 0.903, 1.916], [-7.665, 7.227, 1.916], [-5.11, 3.613, 1.916], [-5.11, 7.227, 1.916], [-2.555, 3.613, 1.916], [-10.22, 7.227, 1.916], [0.0, 3.613, 1.916], [-7.665, 6.323, 3.194], [-2.555, 6.323, 3.194], [-5.11, 6.323, 3.194], [-2.555, 2.71, 3.194], [-7.665, 9.936, 3.194], [0.0, 2.71, 3.194], [-6.387, 9.033, 3.194], [-3.832, 5.42, 3.194], [-6.387, 5.42, 3.194], [-1.278, 5.42, 3.194], [1.278, 1.807, 3.194], [-1.278, 1.807, 3.194], [-1.28, 0.904, 4.469], [-3.832, 4.512, 4.466], [-6.389, 8.128, 4.466], [-6.389, 4.522, 4.473], [-8.942, 8.125, 4.465], [-7.665, 7.226, 4.467], [-0.003, 0.003, 4.467], [-0.001, 3.616, 4.466], [-5.114, 3.617, 4.466], [-1.277, 4.52, 4.472], [-5.11, 7.23, 4.466], [-2.552, 3.614, 4.468], [-7.666, 9.936, 5.743], [-7.668, 6.328, 5.748], [-0.002, 2.713, 5.744], [-2.556, 6.326, 5.743], [-6.39, 9.035, 5.744], [-1.276, 1.806, 5.748], [-5.11, 6.328, 5.746], [-3.834, 5.422, 5.742], [1.275, 1.81, 5.739], [-1.277, 5.424, 5.75], [-6.39, 5.427, 5.751], [-2.553, 2.712, 5.748], [0.003, 3.618, 7.007], [-7.669, 7.245, 7.003], [-0.003, 0.007, 7.012], [-5.113, 7.238, 7.006], [-5.108, 3.627, 7.003], [-2.556, 3.626, 7.005], [-8.949, 8.139, 7.009], [-6.387, 8.14, 7.017], [-1.279, 0.909, 7.022], [-6.389, 4.522, 7.018], [-3.832, 4.528, 7.014], [-1.275, 4.52, 7.016], [-7.67, 9.925, 8.325], [-7.666, 6.311, 8.321], [-6.393, 9.053, 8.344], [-3.83, 5.438, 8.345], [-5.109, 6.31, 8.328], [-8.943, 9.039, 8.347], [-0.003, 2.693, 8.331], [-1.278, 5.434, 8.343], [-2.552, 6.315, 8.322], [-6.389, 5.434, 8.346], [-2.558, 2.698, 8.323], [-1.28, 1.814, 8.355], [-0.003, 3.8, 9.354], [-7.668, 7.418, 9.345], [-5.108, 7.415, 9.356], [-2.557, 3.799, 9.353], [-0.005, 0.145, 9.434], [-5.108, 3.792, 9.372], [-1.281, 4.466, 9.559], [-3.831, 4.473, 9.56], [1.265, 4.47, 9.572], [-6.387, 8.077, 9.558], [-3.831, 8.08, 9.567], [-8.939, 8.081, 9.562], [-1.992, 6.258, 12.472], [-7.705, 9.851, 12.088], [-6.018, 5.926, 12.765], [0.555, 4.546, 13.085], [-1.926, 3.587, 12.972], [-8.516, 7.724, 13.478], [-4.069, 4.73, 14.17], [-5.804, 8.451, 13.298], [0.719, 1.79, 15.608], [-3.168, 7.124, 15.861], [0.668, 4.509, 15.756], [-5.725, 6.305, 15.703], [-2.072, 3.654, 15.66], [-7.373, 8.127, 17.084], [-1.308, 5.723, 17.29], [-5.774, 9.578, 15.621], [0.681, 4.32, 18.507], [-5.712, 6.394, 18.443], [0.82, 1.54, 18.795], [-3.103, 7.044, 18.775], [-6.876, 9.78, 19.118], [-3.03, 4.274, 18.954], [-4.744, 8.644, 20.167], [-1.14, 2.796, 20.178], [0.778, 1.56, 21.713], [-2.956, 7.085, 21.575]]}}], "notes_on_the_results": {"notes": ["the search could add or remove atoms at the chemical potentials given, as if from a reservoir, and the interface energy includes what that gained; had the two crystals been their only source, with pure elements left over, the same cells would give 3.52 J/m², or less if those elements reacted in turn"]}, "run_times": ["structure search with the learned potential PET-MAD (231 atoms): 902 s on 16 vCPUs (AMD EPYC).", "r²SCAN relaxation in our DFT code (231 atoms): 1,301 s on 16 vCPUs (Intel Xeon).", "r²SCAN single point in our DFT code (231 atoms): 582 s on 16 vCPUs (Intel Xeon)."]}